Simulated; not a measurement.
{"formula": "Sc2HfAs2", "space_group": "P4/mbm", "property": "orbital make-up of the electronic states", "method": {"name": "r²SCAN, with Löwdin's projections of the states", "program": "our DFT code", "known_error": "In our tests on 61 crystals, our DFT code and VASP agreed within 0.05 eV on a centre and 1 point on a share nine times in ten, but another choice of orbitals often changes a share by 10 to 60% of itself, and typically moves a centre by 0.1 eV, or by 0.3 for an early metal's d and 0.7 for a metal's p."}, "notes": ["Our DFT code projects the states on free atoms' orbitals, made orthogonal by Löwdin's method, and our own script averages over energy, so counts and shares are approximate.", "A shell's centre is the mean energy of the middle 80% of its filled states, over all its element's atoms, and its marks are the means around their 10% and 90% points. Its count includes its share of the bonds, so a formally empty shell has one too.", "Energies are from the Fermi level, and states are counted down to −17 eV. A shell may have gaps between its marks, so its centre is a mean and needn't be a level. Weight in a distant band can pull a mark far out, and the centre too.", "Densities of states are of both spins, and are converged to about 5%, except beside narrow peaks and in dips. Those at the Fermi level are averaged over about 0.1 eV, so beside a steep edge they take in its tail.", "The rest of the states lies in shells that aren't named, such as most elements' outer s, or in no orbital, as between the atoms. Most metals' empty p shells aren't projected on, so their neighbours' counts and shares take in part of that weight.", "The d shell of Sc is wide enough to take in part of the neighbours' states, so its weight in the filled states and at the Fermi level can be too high.", "These states are calculated without spin–orbit coupling, which would split Hf 5d."], "caution": "The crystal's structure or ground state is in some doubt; see the notes after the results.", "structure": {"cell": {"a": 7.218, "c": 3.713}, "sites": [["Sc", "4g", 0.1541, 0.6541, 0], ["Hf", "2b", 0, 0, 0.5], ["As", "4h", 0.3487, 0.8487, 0.5]], "relaxed_in": "r²SCAN", "starting_structure": "a calculated one from the Alexandria database"}, "values": {"filled_shells": {"Sc 3d": {"electrons_per_atom": 1.9, "centre_eV": -2.27, "lower_mark_eV": -7.0, "upper_mark_eV": -0.3}, "Hf 5d": {"electrons_per_atom": 3.1, "centre_eV": -2.17, "lower_mark_eV": -7.0, "upper_mark_eV": -0.3}, "As 4s": {"electrons_per_atom": 1.5, "centre_eV": -11.77, "lower_mark_eV": -12.7, "upper_mark_eV": -9.5}, "As 4p": {"electrons_per_atom": 3.9, "centre_eV": -3.82, "lower_mark_eV": -5.6, "upper_mark_eV": -1.9}}, "states_at_the_fermi_level_per_eV_per_atom": 0.45, "mean_states_per_eV_per_atom_in_ranges_from_the_fermi_level": {"−1.5 to 0 eV": 0.53, "−0.3 to 0 eV": 0.54, "0 to 0.3 eV": 0.53, "0 to 1.5 eV": 0.62}, "shares_at_the_fermi_level_percent": {"Sc 3d": 49, "Hf 5d": 40, "As 4p": 5, "the rest": 6}, "states_at_the_fermi_level_per_eV_per_atom_of_its_element": {"Sc 3d": 0.55, "Hf 5d": 0.89, "As 4s": 0.005, "As 4p": 0.057}}, "ground_state": {"method": "r²SCAN", "program": "our DFT code", "energy_above_hull_meV_per_atom": 105, "magnetic_order": "antiferromagnetic"}, "notes_on_the_results": {"notes": ["Within 1.5 eV of the Fermi level the density of states, per eV and atom and averaged over about 0.1 eV, is highest (0.88) at −1.05 eV. It stays above half of that from −1.48 to −0.93 eV. Within 1.5 eV of the Fermi level it is lowest (0.15) at −0.80 eV.", "The remaining notes are on the crystal's structure and ground state.", "DFT often gives a metal weak moments that the real one lacks, so this one's may not be real."]}, "run_times": {"this_property": ["Our DFT code, r²SCAN single point with density of states (10 atoms, 250 k-points, 1,458-point k-mesh for the density of states, spin-polarised): 90 s on 16 vCPUs (Intel Xeon)."]}}